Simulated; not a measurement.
{"material": "amorphous SiO₂/largely crystalline HfO₂ with an oxide layer of 50% Ba and 50% In", "family": "dipole layers between amorphous silica and largely crystalline hafnia", "design": {"dopant": "In", "codopant": "Ba", "share": 50}, "added_cations_1e14_per_cm2": {"Ba": 3.63, "In": 3.63}, "method": "Learned potentials made this structure. NEP89 quenched the two films, and PET-MAD relaxed them, and then, with every mass set to 25 u, melted the middle of the stack at 5000 K, held it at 3200 K for 4.5 ps, cooled it to 1400 K in 9 ps and then to 100 K, and relaxed it. r²SCAN at 500 eV (PAW, Γ point, dipole correction) then relaxed it for up to 12 steps, towards 0.12 eV/Å. Atoms tagged 0 stayed where the potentials put them, and those tagged 2 moved as one body. The undoped stacks' and crystalline oxides' values were calculated beforehand in the DFT code, with the same PAW files. A threshold shift is the vacuum step of a blank, which is the same stack with a layer of HfO₂, less this stack's.", "check_against_measurements": "This method missed its check: for six elements, differences between mean shifts were 0.32 V off, where 0.25 was allowed and predicting no change gives 0.44. That supports a large change's direction, and not its size. The other quantities are unchecked. No measured shift was compared for Ba. No measured shift was compared for In.", "limits": "There is no silicon channel, gate metal or fixed charge, and the layer was put at the interface by hand. The potentials have no explicit long-range electrostatics. PET-MAD's energies favour large dipoles more than r²SCAN's do, so it probably exaggerates differences between layers. The slab's free faces can set its gap. The melt's height is fixed by an assumed volume for each oxide, which the added thickness mostly repeats.", "note": "This is one small glass. Its step scatters from glass to glass by 0.6 to 1.2 V, depending on the layer, so only the mean of many is a prediction. A state's shares are as the DFT code divides it among the atoms, and another division would give other shares.", "zero_of_the_shifts": "The blank only adds HfO₂ to HfO₂, which should shift nothing, yet its vacuum step lies 0.26 ± 0.05 V from that of the stack with no layer, for an unknown cause. So the zero of these shifts is unsure by about that much, and those from the blank were mostly more negative than the measured ones.", "threshold_shift_of_all_cells_V": {"mean": -0.942, "standard_error": 0.076, "cells": 127, "mean_from_the_stack_with_no_layer": -0.672}, "r2SCAN": {"vacuum_step_hafnia_less_silica_eV": -0.001, "slab_gap_eV": 3.252, "highest_filled_state_shares": {"O": 0.96, "Si": 0.0, "Hf": 0.04, "In": 0.0, "Ba": 0.0}, "lowest_empty_state_shares": {"O": 0.52, "Si": 0.02, "Hf": 0.11, "In": 0.3, "Ba": 0.05}, "threshold_shift_V": -1.789, "largest_force_left_eV_per_angstrom": 0.084, "dopants": {"Ba": {"effective_coordination_number": 5.42, "oxygen_bond_angstrom": 2.739, "share_of_its_oxygens_on_Si": 0.9, "share_of_its_oxygens_on_Hf": 0.3}, "In": {"effective_coordination_number": 4.78, "oxygen_bond_angstrom": 2.146, "share_of_its_oxygens_on_Si": 0.21, "share_of_its_oxygens_on_Hf": 0.89}}, "Si_O_Si_bridges": 40, "oxygens_on_one_Si": 16, "O_O_bonds": 0}, "structure_from_the_learned_potentials": {"cell_angstrom": [10.5, 10.5, 29.0], "elements": "O O Si O Si O Si O O O O Si O Si O O Si O O O O O O Si O O O O Si O O O Si Si Si O O Si O O Si O Si O O Si Si O O Si O Si Si O Si Si O O O O O O O O O O O Si O O Si Si Hf O O Hf O Hf Hf O O O O O O Hf O Hf O O O O O Hf Hf O Hf Hf O O Hf Hf O O Hf Hf Hf O O Hf O Hf O O O O O O Hf Hf O O O Hf O Hf O O O O O O O O O O O O Hf O O O Hf Hf O In O Ba O Ba O O O O In In O O Ba O Ba In", "tags": "111000110001001010101111110011110111101001001100010100001011100110110101222222112212222211212222122111211211212111222212121211211121111121121121111111111111111111", "positions_angstrom": [[3.986, 3.599, 12.886], [3.735, 5.733, 9.75], [0.553, 5.828, 10.272], [10.055, 2.446, 8.812], [4.059, 4.326, 5.862], [10.076, 6.903, 7.654], [5.119, 6.243, 10.436], [6.588, 10.298, 10.669], [9.13, 8.247, 5.775], [6.52, 6.773, 7.617], [8.006, 0.011, 5.707], [5.348, 0.575, 11.353], [5.602, 4.932, 5.796], [1.937, 6.441, 5.554], [0.976, 7.367, 9.622], [5.473, 0.71, 6.445], [3.515, 9.577, 13.452], [7.048, 4.171, 7.849], [4.119, 9.179, 14.896], [9.766, 10.467, 7.56], [8.532, 8.994, 12.08], [5.556, 7.646, 9.694], [4.123, 0.778, 10.274], [3.929, 1.891, 9.1], [6.181, 4.998, 10.122], [8.079, 3.944, 16.211], [3.003, 5.303, 5.016], [2.064, 6.485, 7.179], [8.049, 9.578, 10.682], [4.704, 7.148, 16.363], [1.406, 4.916, 9.223], [5.216, 6.431, 12.002], [3.913, 1.186, 6.289], [6.831, 4.537, 15.364], [6.568, 3.658, 9.278], [5.943, 1.985, 11.973], [0.685, 6.119, 11.81], [9.46, 9.825, 6.07], [7.841, 3.058, 10.069], [7.665, 1.368, 7.902], [1.809, 9.397, 5.812], [8.045, 8.202, 9.699], [6.841, 5.403, 6.794], [6.835, 9.361, 7.821], [9.052, 0.211, 9.986], [9.44, 3.358, 10.103], [6.793, 7.977, 8.676], [0.389, 10.054, 5.286], [3.007, 0.001, 5.579], [6.303, 7.194, 16.473], [3.948, 2.685, 5.57], [2.954, 4.603, 8.884], [1.074, 7.456, 8.015], [0.328, 6.162, 5.249], [9.141, 1.09, 8.576], [9.542, 6.713, 6.127], [1.438, 2.924, 13.103], [3.537, 4.511, 7.343], [5.417, 2.557, 8.965], [4.953, 1.882, 14.368], [9.603, 5.002, 10.048], [3.166, 1.264, 7.734], [1.465, 8.93, 7.374], [9.936, 2.813, 11.517], [4.826, 10.15, 12.569], [2.218, 7.992, 5.05], [6.6, 3.952, 13.809], [5.39, 2.93, 13.23], [8.254, 5.712, 6.014], [3.033, 3.13, 9.564], [6.946, 0.243, 6.951], [10.425, 2.359, 13.025], [9.884, 8.828, 23.546], [2.88, 2.331, 21.978], [8.129, 4.735, 23.973], [8.133, 0.921, 22.458], [9.878, 2.333, 21.975], [4.631, 0.921, 22.461], [2.949, 7.721, 19.785], [8.096, 6.398, 20.318], [2.881, 7.579, 21.961], [1.132, 9.973, 23.978], [7.894, 8.804, 19.497], [8.135, 9.977, 23.979], [9.882, 5.052, 22.159], [6.383, 8.83, 23.55], [6.381, 10.306, 22.169], [1.134, 6.166, 22.441], [1.308, 8.961, 19.957], [2.738, 1.413, 18.802], [4.629, 9.976, 23.984], [10.287, 0.72, 13.118], [9.887, 7.579, 21.959], [2.883, 3.584, 23.559], [6.382, 3.588, 23.554], [8.13, 2.291, 23.93], [4.125, 3.353, 17.124], [9.88, 3.585, 23.557], [9.884, 10.306, 22.163], [9.891, 6.551, 18.336], [9.852, 2.557, 16.232], [6.375, 7.478, 19.823], [4.633, 2.289, 23.935], [10.142, 1.528, 18.133], [4.437, 0.303, 18.476], [1.132, 0.92, 22.457], [9.831, 2.495, 19.88], [1.243, 6.427, 20.293], [1.132, 7.53, 23.917], [9.806, 7.931, 19.759], [1.132, 4.729, 23.975], [1.102, 5.301, 18.559], [2.352, 6.983, 17.959], [4.742, 8.806, 19.243], [6.382, 5.052, 22.153], [8.135, 7.537, 23.912], [6.377, 2.332, 21.974], [2.884, 5.049, 22.161], [1.117, 0.103, 18.732], [8.133, 6.17, 22.439], [1.287, 8.58, 15.372], [4.634, 4.733, 23.975], [5.007, 3.275, 19.084], [2.882, 8.828, 23.549], [0.794, 1.075, 20.416], [2.828, 2.3, 14.367], [1.128, 2.286, 23.932], [1.142, 1.713, 15.688], [2.47, 0.314, 13.663], [8.976, 0.579, 15.948], [6.384, 7.582, 21.96], [4.582, 6.465, 20.331], [2.819, 4.334, 18.328], [6.521, 0.78, 18.289], [2.802, 8.405, 12.645], [10.327, 4.139, 17.44], [4.636, 7.536, 23.912], [8.254, 1.176, 20.398], [6.526, 2.158, 19.827], [2.882, 10.304, 22.165], [10.053, 9.342, 18.222], [4.828, 1.001, 20.362], [4.632, 6.168, 22.44], [2.966, 8.249, 16.389], [8.073, 3.509, 19.319], [8.166, 10.062, 17.759], [7.015, 6.203, 15.266], [2.855, 5.833, 13.266], [0.871, 3.813, 19.987], [7.816, 6.31, 12.337], [6.746, 6.522, 17.936], [6.973, 8.678, 16.427], [9.567, 2.992, 14.239], [5.557, 4.332, 16.268], [0.445, 10.386, 14.952], [2.95, 3.078, 20.017], [4.371, 1.424, 16.801], [2.907, 3.826, 15.586], [6.687, 10.487, 14.614], [2.784, 9.676, 17.709], [0.789, 9.345, 11.546], [8.366, 5.138, 18.106]]}, "structure_after_r2SCAN": {"cell_angstrom": [10.5, 10.5, 29.0], "elements": "O O Si O Si O Si O O O O Si O Si O O Si O O O O O O Si O O O O Si O O O Si Si Si O O Si O O Si O Si O O Si Si O O Si O Si Si O Si Si O O O O O O O O O O O Si O O Si Si Hf O O Hf O Hf Hf O O O O O O Hf O Hf O O O O O Hf Hf O Hf Hf O O Hf Hf O O Hf Hf Hf O O Hf O Hf O O O O O O Hf Hf O O O Hf O Hf O O O O O O O O O O O O Hf O O O Hf Hf O In O Ba O Ba O O O O In In O O Ba O Ba In", "tags": "111000110001001010101111110011110111101001001100010100001011100110110101222222112212222211212222122111211211212111222212121211211121111121121121111111111111111111", "positions_angstrom": [[4.108, 3.692, 12.716], [3.752, 5.723, 9.766], [0.543, 5.818, 10.251], [10.055, 2.446, 8.812], [4.059, 4.326, 5.862], [10.076, 6.903, 7.654], [5.147, 6.236, 10.453], [6.679, 10.274, 10.586], [9.13, 8.247, 5.775], [6.52, 6.773, 7.617], [8.006, 0.011, 5.707], [5.458, 0.555, 11.294], [5.602, 4.932, 5.796], [1.937, 6.441, 5.554], [0.976, 7.358, 9.616], [5.473, 0.71, 6.445], [3.637, 9.533, 13.293], [7.048, 4.171, 7.849], [4.221, 9.12, 14.738], [9.766, 10.467, 7.56], [8.682, 8.947, 12.0], [5.568, 7.64, 9.695], [4.194, 0.743, 10.235], [3.947, 1.881, 9.098], [6.181, 4.981, 10.12], [8.215, 3.84, 16.166], [3.003, 5.303, 5.016], [2.064, 6.485, 7.179], [8.132, 9.544, 10.639], [4.956, 7.167, 16.243], [1.422, 4.911, 9.215], [5.269, 6.438, 12.011], [3.913, 1.186, 6.289], [6.985, 4.444, 15.292], [6.563, 3.653, 9.272], [6.008, 1.993, 11.855], [0.653, 6.077, 11.794], [9.46, 9.825, 6.07], [7.838, 3.038, 10.03], [7.665, 1.368, 7.902], [1.809, 9.397, 5.812], [8.082, 8.18, 9.646], [6.841, 5.403, 6.794], [6.835, 9.361, 7.821], [9.118, 0.198, 9.966], [9.425, 3.376, 10.068], [6.793, 7.977, 8.676], [0.389, 10.054, 5.286], [3.007, 0.001, 5.579], [6.55, 7.124, 16.373], [3.948, 2.685, 5.57], [2.972, 4.593, 8.899], [1.074, 7.456, 8.015], [0.328, 6.162, 5.249], [9.141, 1.09, 8.576], [9.542, 6.713, 6.127], [1.516, 2.955, 12.889], [3.537, 4.511, 7.343], [5.413, 2.567, 8.918], [4.952, 1.931, 14.206], [9.594, 5.012, 9.977], [3.166, 1.264, 7.734], [1.465, 8.93, 7.374], [9.904, 2.84, 11.482], [4.991, 10.118, 12.511], [2.218, 7.992, 5.05], [6.744, 3.882, 13.723], [5.475, 2.971, 13.094], [8.254, 5.712, 6.014], [3.04, 3.111, 9.569], [6.946, 0.243, 6.951], [10.503, 2.37, 12.928], [10.225, 8.742, 23.407], [3.221, 2.245, 21.838], [8.47, 4.649, 23.834], [8.474, 0.834, 22.319], [10.22, 2.247, 21.836], [4.972, 0.834, 22.322], [3.279, 7.607, 19.652], [8.413, 6.27, 20.162], [3.222, 7.492, 21.822], [1.473, 9.886, 23.839], [8.254, 8.692, 19.393], [8.476, 9.891, 23.84], [10.224, 4.965, 22.019], [6.724, 8.743, 23.411], [6.722, 10.219, 22.03], [1.475, 6.08, 22.302], [1.672, 8.896, 19.817], [3.094, 1.42, 18.507], [4.97, 9.89, 23.845], [10.406, 0.733, 13.01], [10.228, 7.493, 21.819], [3.224, 3.498, 23.42], [6.723, 3.501, 23.415], [8.471, 2.205, 23.791], [4.325, 3.119, 16.977], [10.222, 3.499, 23.418], [10.225, 10.219, 22.023], [10.212, 6.483, 18.204], [10.042, 2.506, 16.14], [6.7, 7.398, 19.705], [4.974, 2.203, 23.795], [10.477, 1.45, 17.994], [4.794, 0.188, 18.377], [1.473, 0.834, 22.318], [10.159, 2.401, 19.756], [1.568, 6.346, 20.143], [1.473, 7.444, 23.778], [10.184, 7.849, 19.633], [1.474, 4.643, 23.835], [1.418, 5.206, 18.407], [2.626, 6.896, 17.812], [5.078, 8.71, 19.119], [6.723, 4.966, 22.014], [8.476, 7.45, 23.773], [6.718, 2.245, 21.835], [3.225, 4.963, 22.021], [1.463, 0.04, 18.581], [8.474, 6.083, 22.3], [1.463, 8.561, 15.271], [4.975, 4.647, 23.836], [5.346, 3.103, 18.863], [3.223, 8.741, 23.41], [1.193, 1.02, 20.259], [2.871, 2.272, 14.146], [1.469, 2.2, 23.792], [1.296, 1.621, 15.496], [2.6, 0.284, 13.45], [9.155, 0.523, 15.865], [6.725, 7.496, 21.821], [4.913, 6.377, 20.196], [3.157, 4.264, 18.21], [6.857, 0.643, 18.206], [2.915, 8.392, 12.449], [10.587, 4.084, 17.291], [4.977, 7.45, 23.773], [8.595, 1.077, 20.254], [6.86, 2.075, 19.699], [3.223, 10.218, 22.026], [10.404, 9.275, 18.105], [5.13, 0.922, 20.239], [4.974, 6.082, 22.3], [3.161, 8.187, 16.26], [8.404, 3.412, 19.204], [8.491, 9.94, 17.665], [7.206, 6.103, 15.17], [2.886, 5.852, 13.17], [1.178, 3.738, 19.832], [7.919, 6.37, 12.382], [6.991, 6.425, 17.819], [7.277, 8.577, 16.333], [9.732, 3.006, 14.19], [5.662, 4.238, 16.122], [0.488, 10.307, 14.839], [3.264, 2.984, 19.88], [4.854, 1.198, 16.636], [3.026, 3.652, 15.517], [6.582, 10.624, 14.868], [3.116, 9.595, 17.59], [0.934, 9.48, 11.397], [8.646, 5.094, 18.049]]}, "run_times": ["melt and quench of 2 cells with the learned potential PET-MAD, 64 runs (162 atoms): 2,210 to 11,181 s each on 4 vCPUs (AMD EPYC, Intel Xeon).", "r²SCAN relaxation, 127 runs (162 atoms): 112 to 1,257 s each on 16 vCPUs (AMD EPYC, Intel Xeon).", "HSE06 single point, 4 runs (162 atoms): 539 to 985 s each on 16 vCPUs (AMD EPYC, Intel Xeon)."]}